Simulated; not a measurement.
{"formula": "YPO4", "space_group": "I4_1/amd", "property": "the optical frequencies, with the atoms that move in each", "method": {"name": "lattice dynamics at Γ, starting from the crystal as relaxed in PBE+D3", "program": "our DFT code", "run_in": "PBE+D3", "as_run": ["Our DFT code calculated the vibrations at Γ by perturbation theory in PBE+D3, for the relaxed crystal."], "in_general": "The harmonic frequencies at the zone centre of the primitive cell are calculated in the ground state's own method and magnetic order, for a metal or an insulator. They leave out the longitudinal shift, anharmonicity and the rest of the zone, so they can't show that a crystal is stable. Against 15 or more crystals' measurements, r²SCAN's and HSE06's highest frequency was typically 2 or 3% off, more if soft. Our DFT code gives the force constants, or VASP the forces on displaced atoms, from which our own scripts take them. The scripts impose the crystal's symmetry and the acoustic sum rule, and find the modes."}, "notes": ["Our DFT code calculated the vibrations at Γ by perturbation theory in PBE+D3, for the relaxed crystal."], "values": {"lowest_optical_vibration_at_Γ_in_cm⁻¹": 107, "highest_vibration_at_Γ_without_the_longitudinal_shift_in_cm⁻¹": 1026}, "structure": {"origin_choice": 2, "cell": {"a": 6.91, "c": 6.04}, "sites": [["Y", "4a", 0, 0.75, 0.125], ["P", "4b", 0, 0.25, 0.375], ["O", "16h", 0, 0.0745, 0.2146]], "relaxed_in": "PBE+D3", "starting_structure": "a measured one from the Crystallography Open Database"}, "notes_on_the_results": {"notes": ["Optical vibrations at Γ in cm⁻¹, each with the element that has the largest share of its kinetic energy: 107 (100% O), 149 (×2, 52% O), 177 (85% Y), 199 (×2, 57% Y), 215 (×2, 47% Y), 219 (100% O), 289 (×2, 68% O), 290 (49% Y), 304 (61% O), 309 (100% O), 326 (×2, 93% O), 395 (100% O), 463 (100% O), 492 (×2, 71% O), 533 (100% O), 550 (×2, 78% O), 607 (65% O), 627 (70% O), 951 (100% O), 957 (×2, 59% O), 964 (100% O), 988 (×2, 59% O), 1025 (60% O), 1026 (55% O). In a polar crystal these are the transverse frequencies.", "Each element's frequency in cm⁻¹, if one of its atoms moved in every primitive cell, all in step, with the other atoms held, as a root mean square over sites and directions: Y 201, P 711 and O 574. The root mean square of all the frequencies at Γ, with the three acoustic ones as zero, is 557 cm⁻¹."]}, "run_times": {"this_calculation": ["Our DFT code, PBE+D3 DFPT Γ-point phonons with their ground state (12 atoms, 4×4×4 k-mesh): 72 s on 4 vCPUs (Intel Xeon)."]}}